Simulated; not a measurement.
{"formula": "CaLa2NpN4", "space_group": "Fmm2", "property": "Bader charges", "method": {"name": "r²SCAN, with Bader's analysis of the density", "program": "our DFT code", "known_error": "In our tests on over 100 crystals, our DFT code's and VASP's mean charges of an element differed by 0.01 e in the median, and by about 0.3 e at most, in perchlorates, where our DFT code's match a calculation with all the electrons."}, "notes": ["A Bader charge is not an oxidation state: in a salt it's usually smaller, and in an alloy it also counts how the atoms share the space.", "Our own script averages the atoms' charges, and gives any maximum of the density on a bond between two like atoms of a non-metal or metalloid to those atoms.", "The values leave out spin–orbit coupling.", "The remaining notes are on the crystal's structure and ground state.", "A partly filled 5f shell has several states in r²SCAN, and a calculation can end in one that is up to 0.1 eV per atom above the lowest, with another gap and another ranking of the magnetic orders.", "The ground state's moments on neptunium are the spins alone, without the orbital moments that spin–orbit coupling brings. The real moments on neptunium, and their order, may be quite different, or they may vanish.", "r²SCAN puts the filled 5f levels of neptunium too high and the empty ones too low, so the real gap may be much wider than r²SCAN's.", "With spin–orbit coupling a gap in r²SCAN is usually too narrow, so it needn't be nearer the real one than the gap without.", "r²SCAN can choose the wrong magnetic order, or give one to a crystal that really has none."], "caution": "The crystal's structure or ground state is in some doubt; see the notes after the results.", "structure": {"cell": {"a": 7.302, "b": 10.283, "c": 7.306}, "sites": [["Ca", "4a", 0, 0, 0], ["La", "8b", 0.25, 0.25, 0.2445], ["Np", "4a", 0, 0, 0.4864], ["N", "8c", 0, 0.2211, 0.4991], ["N", "8d", 0.2339, 0, 0.2812]], "relaxed_in": "r²SCAN", "starting_structure": "a calculated one from the Alexandria database"}, "values": {"mean_charges_e": {"Ca": 1.46, "La": 1.81, "Np": 1.99, "N": -1.77}, "mean_basin_volumes_Å3": {"Ca": 13.2, "La": 19.5, "Np": 18.6, "N": 16.6}}, "ground_state": {"method": "r²SCAN", "program": "our DFT code", "energy_above_hull_meV_per_atom": 40, "magnetic_order": "ferromagnetic", "kind_of_order_is_decided_in_this_method": false}, "notes_on_the_results": {"notes": ["The remaining notes are on the crystal's structure and ground state.", "The magnetic order is undecided, since an order that lay near or below parallel spins in rougher runs has no final run on this structure.", "A distortion to a lower symmetry shifts atoms by up to 0.04 Å, which is averaged out in the structure that is given."]}, "run_times": {"this_property": ["Our DFT code, r²SCAN single point with Bader charges (16 atoms, 140 k-points, spin-polarised): 3.1 min on 16 vCPUs (Intel Xeon)."]}}